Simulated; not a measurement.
{"formula": "Ba3Sr4Au2", "space_group": "C2/m", "property": "electric field gradients and quadrupole couplings", "method": {"name": "r²SCAN", "program": "dft", "known_error": "These runs use the DFT code's usual PAW data, as the ground state did."}, "notes": ["The gradients are for atoms at rest. Vzz is the tensor's principal value of largest size. A coupling is the size of eQVzz/h, for the isotope's tabulated quadrupole moment Q (Stone, IAEA, INDC(NDS)-0833, 2021). A site's number counts its element's sites in the structure's order.", "Spin–orbit coupling is left out, which can move the gradients at and beside Au. In our tests it moved some heavy elements' by next to nothing, and Bi's in Bi₂Se₃ by over half.", "The gradients are those of the magnetic state, whose order, uneven filling of the orbitals or slight distortion can give a site a gradient or an asymmetry that the structure's symmetry forbids. Where it makes a site's atoms differ, the largest is given. An NQR line leaves out the hyperfine field of that order, which would split it.", "The remaining notes are on the crystal's structure and ground state.", "r²SCAN can give a metal moments that are too large, or that the real one lacks, and can choose the wrong order."], "caution": "The crystal's structure or ground state is in some doubt; see the notes after the results.", "structure": {"cell": {"a": 21.373, "b": 4.546, "c": 10.861, "beta": 117.44}, "sites": [["Ba", "2a", 0, 0, 0], ["Ba", "4i", 0.3594, 0, 0.176], ["Sr", "4i", 0.0727, 0, 0.4282], ["Sr", "4i", 0.2927, 0, 0.6941], ["Au", "4i", 0.3195, 0, 0.4295]], "relaxed_in": "r²SCAN", "starting_structure": "a calculated one from the Alexandria database"}, "values": {"sites": {"Ba1": {"Vzz_1e21_V_per_m2": -2.63, "asymmetry": 0.15, "isotope": "137Ba", "quadrupole_coupling_size_MHz": 15.0, "highest_NQR_line_MHz": 7.52}, "Ba2": {"Vzz_1e21_V_per_m2": -4.1, "asymmetry": 0.08, "isotope": "137Ba", "quadrupole_coupling_size_MHz": 23.4, "highest_NQR_line_MHz": 11.7}, "Sr1": {"Vzz_1e21_V_per_m2": 4.58, "asymmetry": 0.19, "isotope": "87Sr", "quadrupole_coupling_size_MHz": 33.8, "highest_NQR_line_MHz": 5.61}, "Sr2": {"Vzz_1e21_V_per_m2": 1.3, "asymmetry": 0.2, "isotope": "87Sr", "quadrupole_coupling_size_MHz": 9.56, "highest_NQR_line_MHz": 1.59}, "Au": {"Vzz_1e21_V_per_m2": 2.99, "asymmetry": 0.59, "Vzz_axis": "at 65° to its shortest bond (to Sr)", "isotope": "197Au", "quadrupole_coupling_size_MHz": 39.5, "highest_NQR_line_MHz": 20.9}}}, "ground_state": {"method": "r²SCAN", "program": "dft", "energy_above_hull_meV_per_atom": null, "magnetic_order": "ferromagnetic", "kind_of_order_is_decided_in_this_method": false}, "notes_on_the_results": {"notes": ["The gradient at Au is less sure than the known error says. Those of linear gold(I) were 11 to 38% too small, and those of square-planar gold(III) up to 1.9 mm/s off, most of all where the measured one is near zero.", "At Ba1, Ba2, Sr1 and Sr2, a coarser mesh of k-points may change the gradient by up to a quarter, or by 0.04 × 10²¹ V/m² where it is small.", "The remaining notes are on the crystal's structure and ground state.", "The magnetic order is undecided, since no order with opposed spins was tried.", "We don't give the energy above the hull, which is in doubt."]}, "run_times": {"this_property": ["r²SCAN single point with electric field gradients (9 atoms, 1,080 k-points, spin-polarised): 6.2 min on 16 vCPUs (Intel Xeon).", "r²SCAN single point with electric field gradients on a coarser k-mesh as a check (9 atoms, 450 k-points, spin-polarised): 4.3 min on 16 vCPUs (Intel Xeon).", "Together these used 2.8 vCPU-hours."]}}